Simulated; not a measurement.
{"formula": "Lu2GeO5", "space_group": "P2_1/c", "property": "quasiparticle band gap", "method": {"name": "G₀W₀ from r²SCAN with the DFT code's correction for the incomplete basis and the self-energy's off-diagonal terms, without phonons or spin–orbit coupling, but for the values that name the coupling", "program": "The DFT code, with the basis correction and the off-diagonal terms from", "known_error": "In our tests on 3 compounds of Lu, G₀W₀ from r²SCAN with the basis correction and the self-energy's diagonal alone was 0.5 eV (8%) wider than the one measured band gap, of 5.79 eV. It lay from 0 to 0.12 eV below the 2 measured optical gaps, which excitons can lower, and differed from them by 4% in the median. Spin–orbit coupling was included in 2 of those tests. This record also has the off-diagonal terms, which usually narrow the gaps of Lu's oxides. With them and with spin–orbit coupling, in one compound of Lu, G₀W₀ from r²SCAN was 0.1 eV (1%) wider than the one measured band gap, of 5.79 eV."}, "notes": ["For the gap with spin–orbit coupling, each band edge is moved as the coupling moves it in r²SCAN.", "r²SCAN puts lutetium's filled 4f level too high, so the change that the coupling makes there may be far too large.", "Excitons absorb light below this gap: by some tens of meV in a covalent semiconductor, by up to several tenths of an eV in an oxide, and by 1 to 4 eV where molecular ions or separate groups, such as NO₂⁻ or VO₄³⁻, hold them.", "Coordinates of k are in the reciprocal axes of the conventional cell."], "caution": "Some of these results are doubtful; see the notes after them.", "structure": {"cell": {"a": 9.167, "b": 6.793, "c": 6.652, "beta": 98.05}, "sites": [["Lu", "4e", 0.0324, 0.1193, 0.2262], ["Lu", "4e", 0.3478, 0.1433, 0.9744], ["Ge", "4e", 0.3002, 0.6039, -0.0203], ["O", "4e", 0.1073, 0.648, 0.969], ["O", "4e", 0.1049, 0.1196, 0.9115], ["O", "4e", 0.281, 0.0672, 0.2734], ["O", "4e", 0.3632, 0.0744, 0.6583], ["O", "4e", 0.404, 0.6835, 0.4853]], "relaxed_in": "r²SCAN", "starting_structure": "a calculated one from the Open Quantum Materials Database"}, "values": {"band_gap_eV": 6.3, "gap_type": "indirect, but nearly direct", "valence_top_at": "zone-boundary point k = (0, 0.5, 0)", "conduction_bottom_at": "Γ", "least_direct_gap_eV": 6.32, "least_direct_gap_at": "Γ", "numerical_error_eV": 0.25, "quasiparticle_weight_at_valence_top": 0.78, "quasiparticle_weight_at_conduction_bottom": 0.84, "gap_between_the_same_states_in_r²SCAN_eV": 4.26, "gap_between_the_same_states_with_bare_exchange_eV": 15.1, "band_gap_with_spin_orbit_eV": 6.15, "gap_type_with_spin_orbit": "direct, or nearly so", "valence_top_with_spin_orbit_at": "Γ", "least_direct_gap_with_spin_orbit_eV": 6.15}, "ground_state": {"method": "r²SCAN", "program": "dft", "energy_above_hull_meV_per_atom": 13, "band_gap_eV": 4.26, "magnetic_order": "none"}, "notes_on_the_results": {"notes": ["Other k-points, in another valley or along a flat band, lie so near an edge in energy that whether the gap is direct is too close to tell. Taken at face value, the valence band is 0.01 eV lower at Γ than at the zone-boundary point k = (0, 0.5, 0).", "In r²SCAN the valence-band top is at Γ, where G₀W₀'s band is too near its own top to tell which is higher.", "On 16 k-points, with the screening and the empty bands cut off at 100 eV, G₀W₀'s gap is an unconverged 6.10 eV between the two states that form the edges with the basis correction, but before the bands mix. Extrapolating the mesh, from 8 and 16 points, changes that by −0.01 eV. The DFT code's own correction for the incomplete basis, taken from two further runs on that finer mesh, one without it and one with it and with the program's own choice of bands and screening cutoff, changes it by +0.45 eV. The self-energy's off-diagonal terms, which let the bands mix, are from one more run on that mesh, and change the gap by −0.24 eV. The numerical error is about ±0.25 eV, mostly from the basis. The basis's share of that error isn't measured for this crystal, but is taken as 40% of the correction, and at least 0.25 eV. That of the mixing isn't estimated, and is left out.", "Where r²SCAN mixes Lu's filled 4f levels into the valence top, the off-diagonal terms can undo part of that and raise the top, though no second code has checked by how much.", "The weights Z, the gaps between the same states and any remark on the bands' order are for the states before they mix.", "The compact f levels of Lu converge very slowly with the basis in GW, so where they form a band edge, the gap rests on the DFT code's correction for that basis, and may be off by a few tenths of an eV. Its accuracy isn't established for Lu, where the error may be larger.", "The quasiparticle equation is linearised, but for the off-diagonal terms' effect, which is the difference between its roots with and without them. The weights Z are from the runs without the basis correction.", "The DFT code gives the quasiparticle levels and their correction for the basis, and our own scripts extrapolate them in k-points and interpolate them onto a denser mesh of k-points."]}, "run_times": {"this_property": ["G₀W₀@r²SCAN quasiparticle energies with their ground state (32 atoms, 8 k-points, 1,119 bands, 100 eV screening cutoff): 46 s on 16 vCPUs (AMD EPYC).", "G₀W₀@r²SCAN quasiparticle energies with their ground state (32 atoms, 16 k-points, 1,119 bands, 100 eV screening cutoff): 65 s on 60 vCPUs (AMD EPYC).", "r²SCAN single point with band energies, 2 runs (32 atoms, 24 k-points): 21 s (bands at 2 k-points) and 31 s (bands at 1 k-point) on 4 vCPUs (Intel Xeon).", "G₀W₀@r²SCAN quasiparticle energies without the basis correction, with their ground state (32 atoms, 16 k-points, 1,119 bands, 100 eV screening cutoff): 34 min on 4 vCPUs (Intel Xeon).", "G₀W₀@r²SCAN quasiparticle energies with the basis correction, with their ground state (32 atoms, 16 k-points, 824 bands, 100 eV screening cutoff): 20 min on 4 vCPUs (Intel Xeon).", "G₀W₀@r²SCAN quasiparticle energies with the basis correction and off-diagonal terms, with their ground state (32 atoms, 16 k-points, 824 bands, 100 eV screening cutoff): 12 min on 4 vCPUs (Intel Xeon).", "r²SCAN+SOC single point with band energies (32 atoms, 24 k-points, with a search for the band edges over many further k-points): 50 s on 16 vCPUs (Intel Xeon).", "Together these used 5.9 vCPU-hours."]}}